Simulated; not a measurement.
{"subject": "Segregation of Si to the coincidence interface of Rh(111) with two sheets of graphene", "series": ["Guests at the coincidence interface of Rh(111) with two sheets of graphene, in which the guest changes", "Si at the interfaces of Rh (fcc), in which the other material or the faces that meet changes"], "method": "Plane-wave PAW r²SCAN+rVV10, at a cutoff of 450 eV, with no spin–orbit coupling, zero-point energy or entropy. The periodic cell has 155 sites and one guest for every 0.81 nm² of the interface, 9.7 Å from its images. Its size is fixed, and its second interface, whose atoms are held, is 15.8 Å away across the Rh. The learned potential PET-MAD proposed forms at the interface from 68 starts. r²SCAN+rVV10 relaxed 8 of those forms, mostly the likeliest to be lowest. The perfect crystal, in a cell of 108 sites, was searched likewise. The starts had the guest both on sites and in holes, and an atom that it replaces goes to the perfect crystal. A guest beside a vacancy wasn't tried, and a large one may lie lower there. Nor was it tried on the sites of the C or inside that, where it may lie lower. Relaxations ran to 0.015 eV/Å, looser than the program's default, on 6 k-points with a Gaussian smearing of 0.25 eV. Each energy is a single point on 35 k-points, at a smearing of 0.15 eV, with a search for lower electronic states, extrapolated to no smearing. In those the program solves a few k-points and interpolates to the rest, which isn't its default, and the search's trials take a coarser mesh. The other cells' meshes are about as dense. The other methods are such single points on r²SCAN+rVV10's lowest structures, scaled to their own volume of Rh: rev-vdW-DF2 (390 eV, lengths × 1.0064) and RPBE+D4 (390 eV, lengths × 0.995). Neighbours are an element's atoms up to 1.25 times as far as its nearest. A segregation energy is a form's energy less that of the guest's lowest form in the perfect crystal, so a negative one means that the interface binds it. Whether the guest would dissolve or precipitate isn't tested.", "known_errors": "In our tests on 6 cases at interfaces, twice the area moved the lowest segregation energy by 0.04 eV on average (8% of the mean size, and at most 0.11 eV), and the change in the work of separation by 0.07 eV on average (8% of the mean size, and at most 0.18 eV). Harder searches on other potentials found a form over 0.05 eV lower, in the bulk or at the interface, in none of 20 random cases, and on the faces in 4 of 20. None of those tests had a compound wire or SiO2. ", "lab_check": "Too few measurements could be compared to pass or fail our segregation energies at interfaces. Against the only one, a loosely measured enthalpy at Al's interface with Al₂O₃, r²SCAN bound the guest too weakly, by 57% of the measured size.", "clean_interface": {"method": "r²SCAN+rVV10", "surface_cells_of_wire_and_partner": [13, 16], "angle_between_their_shortest_lattice_vectors_deg": 13.9, "wire_strain_percent": 0, "partner_principal_strains_percent": [-1.6, -1.6], "wire_thickness_A": 15.8, "partner_thickness_A": 6.4, "wire_atoms_in_a_full_layer": 13, "wire_atoms_added_at_the_interface": 0, "wires_outer_layers": [{"atoms": 13, "spacing_from_the_partners_first_layer_A": 3.16}], "pairs_across_the_interface": {"Rh-C": {"shortest_A": 2.91}}, "work_of_separation_J_m2": 0.61, "work_of_parting_one_layer_within_the_wire_J_m2": 5.23, "found_by": "learned potentials' searches over translations and the number of the wire's atoms, with the lowest forms relaxed in r²SCAN+rVV10. The orientation and termination were chosen, and the interface was kept sharp."}, "doubts": ["Some of these results are doubtful; see the notes after them."], "in_the_perfect_crystal": [{"form": "in place of Rh", "r²SCAN+rVV10": {"site_without_the_guest": {"neighbours": "12 Rh at a mean 2.68 Å", "Voronoi_volume_A3": 13.6}, "guest_to_neighbours_A": {"Rh": [2.65, 2.65, 2.65, 2.65, 2.65, 2.65, 2.65, 2.65, 2.65, 2.65, 2.65, 2.65]}, "guest_Voronoi_volume_A3": 13.2, "largest_move_of_the_host_A": 0.03, "guest_Bader_charge_e": 0.68, "guest_Hirshfeld_moment_muB": 0.0}, "rev-vdW-DF2": {"guest_Hirshfeld_moment_muB": 0.0}, "RPBE+D4": {"guest_Hirshfeld_moment_muB": 0.0}}], "at_the_interface": [{"form": "in place of Rh, 1.6 Å from the plane (the roomiest site)", "such_places_per_nm2": 3.71, "r²SCAN+rVV10": {"site_without_the_guest": {"neighbours": "9 Rh at a mean 2.67 Å and 9 C at a mean 3.74 Å", "Voronoi_volume_A3": 16.2}, "guest_to_neighbours_A": {"Rh": [2.5, 2.5, 2.51, 2.64, 2.65, 2.65, 2.65, 2.66, 2.67]}, "guest_Voronoi_volume_A3": 15.6, "largest_move_of_the_host_A": 0.05, "guest_Bader_charge_e": 0.56, "guest_Hirshfeld_moment_muB": 0.0, "segregation_energy_eV": -0.54}, "rev-vdW-DF2": {"guest_Hirshfeld_moment_muB": 0.0}, "RPBE+D4": {"guest_Hirshfeld_moment_muB": 0.0}}, {"form": "in place of Rh, 1.6 Å from the plane", "such_places_per_nm2": 3.71, "r²SCAN+rVV10": {"site_without_the_guest": {"neighbours": "9 Rh at a mean 2.67 Å and 8 C at a mean 3.65 Å", "Voronoi_volume_A3": 16.1}, "guest_to_neighbours_A": {"Rh": [2.5, 2.51, 2.51, 2.64, 2.65, 2.65, 2.65, 2.66, 2.67], "C": [3.45, 3.6, 3.7, 3.84, 3.89, 4.03, 4.07, 4.14, 4.25]}, "guest_Voronoi_volume_A3": 15.5, "largest_move_of_the_host_A": 0.07, "guest_Bader_charge_e": 0.56, "guest_Hirshfeld_moment_muB": 0.0, "segregation_energy_eV": -0.52}}, {"form": "in place of Rh, 1.6 Å from the plane", "such_places_per_nm2": 3.71, "r²SCAN+rVV10": {"site_without_the_guest": {"neighbours": "9 Rh at a mean 2.67 Å and 7 C at a mean 3.55 Å", "Voronoi_volume_A3": 15.9}, "guest_to_neighbours_A": {"Rh": [2.5, 2.5, 2.5, 2.64, 2.65, 2.65, 2.66, 2.67, 2.67], "C": [3.43, 3.55, 3.59, 3.84, 3.87, 3.95, 4.0, 4.15, 4.18]}, "guest_Voronoi_volume_A3": 15.4, "largest_move_of_the_host_A": 0.11, "guest_Bader_charge_e": 0.57, "guest_Hirshfeld_moment_muB": 0.0, "segregation_energy_eV": -0.51}}, {"form": "in place of Rh, 1.6 Å from the plane", "such_places_per_nm2": 3.71, "r²SCAN+rVV10": {"site_without_the_guest": {"neighbours": "9 Rh at a mean 2.67 Å and 6 C at a mean 3.47 Å", "Voronoi_volume_A3": 15.9}, "guest_to_neighbours_A": {"Rh": [2.5, 2.5, 2.5, 2.64, 2.65, 2.65, 2.66, 2.67, 2.67], "C": [3.4, 3.46, 3.75, 3.8, 3.86, 3.91, 4.13, 4.14, 4.14, 4.23]}, "guest_Voronoi_volume_A3": 15.4, "largest_move_of_the_host_A": 0.11, "guest_Bader_charge_e": 0.57, "guest_Hirshfeld_moment_muB": 0.0, "segregation_energy_eV": -0.51}}, {"form": "in place of Rh, 1.6 Å from the plane", "such_places_per_nm2": 1.24, "r²SCAN+rVV10": {"site_without_the_guest": {"neighbours": "9 Rh at a mean 2.68 Å and 4 C at a mean 3.20 Å", "Voronoi_volume_A3": 15.5}, "guest_to_neighbours_A": {"Rh": [2.49, 2.49, 2.5, 2.65, 2.65, 2.66, 2.66, 2.66, 2.67], "C": [3.26, 3.55, 3.56, 3.6, 4.06, 4.07]}, "guest_Voronoi_volume_A3": 15.1, "largest_move_of_the_host_A": 0.14, "guest_Bader_charge_e": 0.57, "guest_Hirshfeld_moment_muB": 0.0, "segregation_energy_eV": -0.45}}, {"form": "in place of Rh, 3.7 Å from the plane (the tightest site)", "such_places_per_nm2": 3.71, "r²SCAN+rVV10": {"site_without_the_guest": {"neighbours": "12 Rh at a mean 2.67 Å", "Voronoi_volume_A3": 13.4}, "guest_to_neighbours_A": {"Rh": [2.55, 2.55, 2.56, 2.65, 2.65, 2.65, 2.66, 2.66, 2.66, 2.67, 2.68, 2.68]}, "guest_Voronoi_volume_A3": 12.9, "largest_move_of_the_host_A": 0.06, "guest_Bader_charge_e": 0.81, "guest_Hirshfeld_moment_muB": 0.0, "segregation_energy_eV": -0.26}}], "lowest_form": {"segregation_energy_eV": {"r²SCAN+rVV10": -0.54, "rev-vdW-DF2": -0.56, "RPBE+D4": -0.51}, "agreement": "The methods agree on the sign. In r²SCAN+rVV10, rev-vdW-DF2 and RPBE+D4 the interface binds the guest. They span 0.05 eV, or 9% of the largest."}, "cohesion": {"method": "The cell is parted between its two materials by 13 Å of vacuum, with a dipole correction, and relaxed. The change in the work of separation is the guest's energy on the faces less that in its lowest form at the interface (Rice and Wang's measure), so a positive one strengthens it and a negative one embrittles it. This is ideal brittle parting, with no plasticity, and it matters only as far as the guest gathers there. r²SCAN+rVV10 relaxed 6 of the potential's forms on the faces. The two materials stay joined at the cell's second interface.", "lab_check": "This sort missed its lab check, of the sign of a guest's effect on adhesion. With the guest in the lowest form that counted on either face, r²SCAN (in some cases r²SCAN+rVV10) had the right sign in 12 of 13 cases where it lowers a measured adhesion, and in 6 of 11 where it raises one (3 of 11 before we found values on oxides' faces unsound, and stopped counting them). With the guest kept on the wire's face those were 9 of 13 and 9 of 11. Most of the measurements are loose, and a bare face can be far more reactive than a real one.", "doubts": ["Some of these results are doubtful; see the notes after them."], "with_the_guest_on_the_face_of_the_wire": {"form": "in place of Rh, in the outermost plane of the face of Rh", "r²SCAN+rVV10": {"site_without_the_guest": {"neighbours": "9 Rh at a mean 2.67 Å"}, "guest_to_neighbours_A": {"Rh": [2.53, 2.53, 2.54, 2.65, 2.65, 2.65, 2.65, 2.66, 2.66]}, "largest_move_of_the_host_A": 0.42, "guest_Bader_charge_e": 0.54, "guest_Hirshfeld_moment_muB": 0.0, "change_in_work_function_eV": -0.03, "segregation_energy_eV": -0.59}, "rev-vdW-DF2": {"guest_Hirshfeld_moment_muB": 0.0}, "RPBE+D4": {"guest_Hirshfeld_moment_muB": 0.0}, "change_in_work_of_separation_eV_per_guest": {"r²SCAN+rVV10": -0.04, "rev-vdW-DF2": -0.02, "RPBE+D4": -0.13}, "at_this_coverage": {"r²SCAN+rVV10": {"J_m2": -0.01, "percent_of_the_clean_work": -1.3}}, "agreement": "In RPBE+D4 it lowers the work of separation of the interface. In r²SCAN+rVV10 and rev-vdW-DF2 the value is within 0.05 eV of zero. They span 0.11 eV, or 85% of the largest."}, "with_the_guest_on_the_face_of_the_other_material": {"form": "added, 2.2 Å beyond the outermost plane of the face of C", "r²SCAN+rVV10": {"guest_to_neighbours_A": {"C": [2.23, 2.23]}, "largest_move_of_the_host_A": 1.14, "guest_Bader_charge_e": 0.37, "guest_Hirshfeld_moment_muB": 1.15, "change_in_work_function_eV": 0.2, "segregation_energy_eV": 5.66}, "rev-vdW-DF2": {"guest_Hirshfeld_moment_muB": 1.07}, "RPBE+D4": {"guest_Hirshfeld_moment_muB": 1.1}, "change_in_work_of_separation_eV_per_guest": {"r²SCAN+rVV10": 6.21, "rev-vdW-DF2": 5.74, "RPBE+D4": 6.24}, "at_this_coverage": {"r²SCAN+rVV10": {"J_m2": 1.23, "percent_of_the_clean_work": 201.9}}, "agreement": "The methods agree on the sign. In r²SCAN+rVV10, rev-vdW-DF2 and RPBE+D4 it raises the work of this parting, which isn't the easiest. They span 0.50 eV, or 8% of the largest."}, "notes_on_the_results": {"doubts": ["The host's moves on the faces count from a stored cell, which moves by up to 0.3 Å with no guest.", "In r²SCAN+rVV10, on the faces, the cell without the guest is magnetic, which may be an artefact.", "In RPBE+D4, on the faces, the program questioned a state or an energy (dispersion_reference_change)."]}}, "structure": {"about": "The lowest form at the interface, relaxed in r²SCAN+rVV10, in Å, from the guest outwards. The interface is normal to z.", "cell": [[9.375, 2.32, 0.0], [-6.696, 6.959, 0.0], [0.0, 0.0, 22.198]], "atoms": "Si 0.00 0.00 0.00; Rh -1.33 0.76 -1.98; Rh 1.34 0.76 -1.98; Rh 0.00 -1.55 -1.98; Rh 2.64 -0.03 0.18; Rh -1.30 2.30 0.17; Rh 1.33 2.28 0.18; Rh -1.33 -2.28 0.19; Rh -2.65 0.01 0.18; Rh 1.32 -2.31 0.18; C -0.65 -0.82 3.42; C -0.99 0.53 3.48; Rh 0.00 3.09 -1.98; Rh -2.68 -1.55 -1.97; Rh 2.69 -1.56 -1.98; C 0.69 -1.21 3.43; C 1.69 -0.24 3.41; C 0.02 1.50 3.53; C 1.36 1.11 3.47; C -1.65 -1.79 3.28; C -2.32 0.92 3.40; C 1.02 -2.56 3.38; Rh 0.00 1.54 -4.15; Rh -1.34 -0.78 -4.15; Rh 1.34 -0.78 -4.15; C -0.32 2.85 3.47; C 3.03 -0.63 3.27; Rh -2.67 3.08 -1.98; Rh 4.01 0.77 -1.97; Rh 2.68 3.09 -1.98; Rh -4.02 0.76 -1.97; Rh -1.33 -3.87 -1.98; Rh 1.34 -3.87 -1.98; C -2.99 -1.40 3.19; C 2.36 2.08 3.40; Rh -4.00 2.32 0.17; Rh 4.02 -2.33 0.18; C -3.33 -0.05 3.27; C -1.32 -3.14 3.29; C 0.02 -3.53 3.36; C -2.66 2.27 3.40; C -1.65 3.24 3.40; C 2.36 -2.95 3.35; C 3.37 -1.98 3.28; C 4.03 0.34 3.19; C 0.69 3.82 3.40; Rh -2.69 1.55 -4.17; Rh 2.69 1.55 -4.17; Rh 0.00 -3.12 -4.17; C 3.70 1.69 3.26; C 2.03 3.43 3.41; Rh 5.36 0.00 0.20; Rh -5.36 -0.02 0.18; C -4.67 0.34 3.27; Rh 1.34 3.85 -4.15; Rh -1.34 3.86 -4.15; Rh -4.01 -0.78 -4.14; Rh 2.68 -3.10 -4.14; Rh 4.02 -0.78 -4.14; Rh -2.68 -3.10 -4.14; C -4.00 2.66 3.36; Rh 5.36 -1.55 -1.97; C 4.71 -2.37 3.27; C 5.38 -0.05 3.12; C -5.00 1.69 3.35; Rh 0.00 -0.01 -6.34; C 5.71 -1.40 3.20; C -0.68 -0.79 6.75; C -2.01 -0.40 6.57; Rh 1.34 -2.33 -6.34; Rh 1.34 2.31 -6.35; Rh -2.68 -0.01 -6.35; Rh -1.34 2.31 -6.35; Rh -1.34 -2.33 -6.34; Rh 2.68 -0.01 -6.35; Rh -5.36 1.54 -4.14; C 1.69 -0.20 6.76; C 0.34 0.17 7.01; Rh -6.69 2.32 0.17; C -0.35 -2.13 6.77; Rh 6.71 -2.33 0.18; C -3.01 -1.36 6.31; C 2.68 0.76 6.57; C 0.00 1.54 7.05; C 2.02 -1.55 6.75; C -2.35 0.94 6.76; C -2.67 -2.72 6.31; C -1.34 -3.10 6.57; C -1.35 1.93 7.01; C 2.36 2.11 6.75; C -6.34 2.08 3.37; C 4.01 0.38 6.31; C 1.02 2.51 7.01; C 1.00 -2.51 7.03; C 3.35 -1.94 6.57; C -1.67 3.29 6.75; C 4.35 -0.98 6.31; C -4.35 -0.97 6.31; C -3.68 1.33 6.75; C 0.66 3.87 6.76; Rh -4.02 2.31 -6.34; Rh 4.02 -2.33 -6.34; C 7.05 -1.79 3.28; C -4.69 0.37 6.57; C -1.01 -4.45 6.75; C 1.34 -3.88 7.07; Rh -5.36 -0.01 -6.34; Rh 5.36 -0.01 -6.35; C 3.69 -3.28 6.77; C -4.00 2.69 7.03; C 5.69 -1.37 6.31; Rh 0.00 -1.55 -8.54; Rh -1.34 0.76 -8.54; Rh 1.34 0.76 -8.54; Rh 2.68 -1.55 -8.54; Rh -2.68 -1.56 -8.54; Rh 0.00 3.08 -8.55; C -6.02 0.75 6.77; Rh 0.02 -0.01 9.28; C 6.03 -2.71 6.57; Rh 2.68 3.08 -8.54; Rh -4.02 0.76 -8.53; Rh -2.67 3.08 -8.54; Rh 1.34 -3.88 -8.53; Rh 4.02 0.76 -8.54; Rh -1.34 -3.87 -8.54; Rh -6.69 2.31 -6.34; Rh 6.70 -2.33 -6.35; Rh -1.35 2.30 9.28; Rh 1.33 2.33 9.28; Rh 1.32 -2.32 9.28; C -6.38 2.11 7.03; Rh -2.68 -0.03 9.35; Rh 2.70 0.00 9.35; Rh -1.36 -2.34 9.36; Rh 5.36 -1.55 -8.54; Rh -4.00 2.33 9.28; Rh 4.02 -2.31 9.36; Rh -5.34 -0.02 9.36; Rh 5.36 -0.01 9.38; Rh -1.33 -0.77 -10.71; Rh 0.00 1.54 -10.72; Rh 1.33 -0.79 -10.72; Rh 0.01 -3.10 -10.70; Rh 2.67 1.54 -10.71; Rh -2.69 1.55 -10.72; Rh 4.01 -0.79 -10.70; Rh -4.02 -0.77 -10.70; Rh -2.67 -3.11 -10.70; Rh -1.34 3.84 -10.71; Rh 2.67 -3.11 -10.70; Rh 1.35 3.86 -10.72; Rh -6.69 2.29 9.28; Rh 6.68 -2.32 9.35; Rh -5.36 1.55 -10.70"}, "notes_on_the_results": {"doubts": ["In RPBE+D4, at the interface, the program questioned a state or an energy (dispersion_reference_change)."]}, "run_times": ["r²SCAN+rVV10 stresses of the perfect crystal, for its lattice, in the DFT code (1 atoms): 10 s on 16 vCPUs (AMD EPYC).", "relaxations with the learned potential PET-MAD, which propose the guest's sites, 3 runs (108 to 155 atoms): 93 to 496 s each on 16 vCPUs (AMD EPYC, Intel Xeon).", "r²SCAN+rVV10 relaxation, 14 runs (108 to 156 atoms): 190 to 2,650 s each on 8 vCPUs (AMD EPYC, Intel Xeon).", "r²SCAN+rVV10 single point, with a search for lower electronic states, in the DFT code, 3 runs (108 to 155 atoms): 332 to 2,381 s each on 16 vCPUs (AMD EPYC, Intel Xeon).", "rev-vdW-DF2 stresses of the perfect crystal, for its lattice, in the DFT code (1 atoms): 8 s on 16 vCPUs (AMD EPYC).", "rev-vdW-DF2 single point, with a search for lower electronic states, in the DFT code (108 atoms): 366 s on 16 vCPUs (Intel Xeon).", "rev-vdW-DF2 single point, with a search for lower electronic states, in the DFT code, 3 runs (108 to 155 atoms): 19 to 27 s each on one H200.", "RPBE+D4 stresses of the perfect crystal, for its lattice, in the DFT code (1 atoms): 10 s on 16 vCPUs (AMD EPYC).", "RPBE+D4 single point, with a search for lower electronic states, in the DFT code (108 atoms): 764 s on 16 vCPUs (Intel Xeon).", "RPBE+D4 single point, with a search for lower electronic states, in the DFT code, 3 runs (108 to 155 atoms): 18 to 25 s each on one H200.", "r²SCAN+rVV10 single point, with a search for lower electronic states, in the DFT code, 9 runs (155 to 156 atoms): 47 to 146 s each on one H100.", "rev-vdW-DF2 single point, with a search for lower electronic states, in the DFT code, 3 runs (155 to 156 atoms): 22 to 34 s each on one H100.", "RPBE+D4 single point, with a search for lower electronic states, in the DFT code, 3 runs (155 to 156 atoms): 20 to 30 s each on one H100.", "r²SCAN+rVV10 relaxation (155 atoms): 44 s on one H200.", "r²SCAN+rVV10 relaxation, 12 runs (155 to 156 atoms): 23 to 54 s each on one H100.", "r²SCAN+rVV10 single point, with a search for lower electronic states, in the DFT code (155 atoms): 114 s on one H200."]}